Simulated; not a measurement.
{"formula": "CsPbAsO4", "space_group": "P2_1/m", "property": "refractive index and optical absorption", "method": {"name": "r²SCAN by independent particles, moved to HSE06's gap, without excitons, local fields, phonons or spin–orbit coupling", "program": "dft", "known_error": "In our tests on 54 crystals with direct gaps over 1.2 eV, it missed the refractive index measured below the gap by 3% on average, while Abbe numbers were about a quarter too high, and absorption near the edge was often only half the measured."}, "notes": ["If p, d or f levels of Pb form a band edge, spin–orbit coupling mixes them, which can brighten a weak or forbidden transition, though not one that parity forbids, and can shrink the spread between polarisations.", "The onsets share the error of HSE06's gap. In our tests on 56 compounds of Tl, Pb or Bi, HSE06 without spin–orbit coupling missed the measured gap by 0.5 eV on average, and was usually too wide.", "Coordinates of k are in the reciprocal axes of the conventional cell.", "The remaining notes are on the crystal's structure and ground state.", "The gap in r²SCAN is typically 20 to 30% too narrow, by our tests.", "With spin–orbit coupling a gap in r²SCAN is usually too narrow, so it needn't be nearer the real one than the gap without."], "caution": "Some of these results are doubtful; see the notes after them.", "values": {"refractive_index_at_long_wavelengths": 1.78, "electronic_permittivity": 3.18, "refractive_index_at_589_nm": 1.82, "refractive_index_at_589_nm_by_polarisation": {"nearly perpendicular to the ab plane": 1.8, "along b": 1.82, "at 6° from a": 1.84}, "birefringence_at_long_wavelengths": 0.029, "birefringence_at_589_nm": 0.035, "abbe_number": 31, "onset_of_direct_absorption_at_1_per_μm_eV": 4.78, "onset_above_band_gap_eV": 0.05, "onset_of_direct_absorption_at_10_per_μm_eV": 5.31, "direct_absorption_at_589_nm_per_μm": 0, "efficiency_of_an_ideal_solar_cell_0.5_μm_thick_by_direct_absorption_percent": 0.0}, "structure": {"cell": {"a": 6.554, "b": 6.004, "c": 8.106, "beta": 111.72}, "sites": [["Cs", "2e", 0.1963, 0.25, 0.4604], ["Pb", "2e", 0.2837, 0.25, 0.9967], ["As", "2e", 0.7668, 0.25, 0.8188], ["O", "2e", 0.9143, 0.25, 0.6882], ["O", "2e", 0.9483, 0.25, 0.0346], ["O", "4f", 0.3977, 0.5214, 0.2165]], "relaxed_in": "r²SCAN", "starting_structure": "a calculated one from the Alexandria database"}, "ground_state": {"method": "r²SCAN", "program": "dft", "energy_above_hull_meV_per_atom": 18, "magnetic_order": "none"}, "notes_on_the_results": {"notes": ["Every transition is moved up by 0.75 eV, which makes the least direct gap 4.78 eV, as in HSE06. The band gap in HSE06 is 4.73 eV, and without phonons nothing is absorbed between the two.", "The transition across r²SCAN's least direct gap, at a point near k = (0.49, 0.38, −0.48), is weak: its Kane energy 2|p|²/m is 0.71 eV, as a mean over polarisations. The first transition at that point whose mean Kane energy is 1 eV or more lies 1.63 eV higher.", "Some polarisation reaches 1 per μm at 4.78 eV, and at 5.21 eV all of them do, a spread of 0.43 eV. The first polarisation lies at 3° from a and the last nearly perpendicular to the ab plane, 85° apart.", "Up to 12 eV, the mean ε₂, smoothed by 0.1 eV, has peaks of 3.6 at 7.4 eV and 3.2 at 11.5 eV.", "Spin–orbit coupling, which is left out, narrows the least direct gap by 0.22 eV, and may move the onsets by as much.", "The remaining notes are on the crystal's structure and ground state.", "The crystal lies 18 meV per atom above another structure of this formula, one built by analogy with a form of CsPbPO₄, in space group Pnma."]}, "run_times": {"this_property": ["HSE06 single point with band energies (14 atoms, 3×3×3 k-mesh, bands at 10 k-points): 22 s on 16 vCPUs (Intel Xeon).", "r²SCAN single point with independent-particle optics (14 atoms, 60 k-points, 30-point k-mesh for the optics, 119 bands, k·p interpolation between the k-points): 58 s on 4 vCPUs (Intel Xeon).", "r²SCAN single point with independent-particle optics (14 atoms, 60 k-points, 1 k-point for the optics, 30 empty bands): 33 s on 4 vCPUs (Intel Xeon).", "Together these used 12 vCPU-minutes."]}}